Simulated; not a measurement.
{"formula": "InAlO3", "space_group": "P6_3/mmc", "property": "large polarons", "method": {"name": "r²SCAN, by Fröhlich's model and Feynman's solution of it, from the band masses, the Born charges and the vibrations at Γ", "program": "dft", "known_error": "In our tests on six simple semiconductors and halides, the electrons' coupling lay within 20% of the value that follows from measurements in five (listed by Devreese, arXiv:cond-mat/0004497) and was half of it in CuCl (whose measured phonon we took from memory), and holes, edges of d or f bands and compounds of Pb, Bi or Po weren't tested."}, "notes": ["Spin–orbit coupling is left out. Where an edge is made of the levels of In, other than s levels, it can change that carrier's mass severalfold, and the other values change with the mass.", "Masses are in electron masses, at the polar phonons' energy from each band edge, and α is the Fröhlich coupling. The model leaves out short-range forces, which can trap a carrier whatever its α.", "Here k is in the reciprocal vectors of the cell that is given.", "The remaining notes are on the crystal's structure and ground state.", "The gap in r²SCAN is typically 20 to 30% too narrow, by our tests."], "structure": {"cell": {"a": 3.251, "c": 11.871}, "sites": [["In", "2a", 0, 0, 0], ["Al", "2c", "1/3", "2/3", 0.25], ["O", "2b", 0, 0, 0.25], ["O", "4f", "1/3", "2/3", 0.0917]], "relaxed_in": "r²SCAN", "starting_structure": "a calculated one from the Materials Project"}, "values": {"electron_frohlich_coupling": 1.23, "electron_polaron_binding_meV": 103, "electron_polaron_mass_m_e": 0.38, "hole_frohlich_coupling": 3.06, "hole_polaron_binding_meV": 262, "hole_polaron_mass_m_e": 4.6, "mean_longitudinal_polar_phonon_meV": 82}, "ground_state": {"method": "r²SCAN", "program": "dft", "energy_above_hull_meV_per_atom": 32, "magnetic_order": "none"}, "notes_on_the_results": {"notes": ["ε∞ is 3.63 and ε₀ is 9.87, and 1/ε∞ − 1/ε₀, as a mean over directions, is 0.174. The longitudinal polar modes that screen most lie between 59 and 95 meV.", "Electrons, at Γ: the conductivity mass is 0.30, and α uses ⟨√m⟩² = 0.30. Summed over the polar modes, α is 1.23, and with a mean phonon of 82 meV the length √(ħ/2mω) is 12.5 Å. The polaron is bound by 103 meV, and its mass is 0.38.", "Holes, at a point near k = (0.25, 0, 0): the conductivity mass is 2.2, and α uses ⟨√m⟩² = 1.9. Summed over the polar modes, α is 3.06, and with a mean phonon of 82 meV the length √(ħ/2mω) is 5.0 Å. The polaron is bound by 262 meV, and its mass is 4.6. With the band's anisotropy, the coupling adds to the polaron's mass, to first order, as α = 3.44 would in a round band. By direction and band, the masses run from about 0.94 to 2.9 or more, so one mass stands for them only roughly. So heavy a carrier, with so short a length, may really be a small polaron, which this model doesn't describe.", "Each band within 0.12 eV of an edge is calculated out to 0.4 Å⁻¹ from it, and interpolated smoothly between the calculated directions. The conductivity mass is from the carriers' mean squared speed in those bands, by Boltzmann's weights. Their kT is set to two fifths of the phonons' energy, so that a parabolic band's current would be carried at that energy.", "For the coupling and the range of masses, a band is taken as a parabola in each direction, which understates α and the polaron's mass where it flattens further out. Where it doesn't reach the phonons' energy, the parabola is fitted where it comes nearest to that, and is rough. In the coupling, a split-off band counts by its Boltzmann factor at 300 K, or is left out if it's over 0.04 eV away and flat in some direction. A polaron's mass is the conductivity mass times the factor that Feynman's whole solution gives for the ellipsoid that best fits its band.", "The remaining notes are on the crystal's structure and ground state.", "An estimate puts this formula's other structure higher. It rests on a stored DFT result in the DFT code's r²SCAN+rVV10, shifted by a fit to the scale of the DFT code's r²SCAN. Only the shift depends on a structure that a learned potential relaxed."]}, "run_times": {"this_property": ["r²SCAN DFPT Γ-point phonons, permittivity and Born charges with their ground state (10 atoms, 98 k-points, further k-points of its own for the field's response): 20 s on 4 vCPUs (AMD EPYC 9R45).", "r²SCAN single point with band energies, 2 runs (10 atoms, 98 k-points): 10 s (bands at 42 k-points) and 15 s (bands at 91 k-points) on 4 vCPUs (Intel Xeon).", "r²SCAN single point with band energies (10 atoms, 98 k-points, bands at 169 k-points): 11 s on 4 vCPUs (Intel Xeon).", "Together these used 3.7 vCPU-minutes."]}}